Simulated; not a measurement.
{"film": "amorphous Ga–Zn oxide (Ga:Zn = 1:2)", "defect": "one added H", "method": "Plane-wave PAW DFT in VASP 6.6.1, with the potentials In_d, Ga_d_GW, Zn, O and H, at 450 eV, in a periodic amorphous cell of about 72 metal atoms, made self-consistent at the one k-point (¼, ¼, ¼). Each run begins with a rough one in PBEsol, which in a charged cell gives a BRMIX warning, as it starts from neutral atoms. Every run is a single point at a structure that r²SCAN relaxed in our DFT code, in a cell that a learned potential had quenched. A defect's structure is a minimum from a search about one site. It needn't be the lowest there, nor its charge the stable one. The cell has one defect for about 100 O, and a uniform background cancels any charge. Its O are matched to the perfect film's by the least movement, which also names any vacant site, and a distance from the defect is from the nearest of that site and its H. The O K edge is the absorption of X-rays by one O's 1s electron, in the dipole approximation, as the mean of three polarisations. The cell is made self-consistent, without spin, with a whole 1s electron or half of one taken from that O and from the cell, in the meta-GGA r²SCAN or LAK. With that density held, the empty levels are found at four special k-points. A line's energy is its level, plus the cost in total energy of the whole hole in the same functional, plus one constant for each method, which puts crystalline ZnO's highest peak at 537.6 eV, the median of seven published spectra, which span 1.1 eV. Lines are Gaussians, 1 eV wide at half height, and there are no vibrations or excitations of a second electron. Everything is for 528 to 548 eV. The edge is where the cross-section first reaches 0.25 Mb, the mean energy is weighted by it, and a peak is a maximum that stands out by 3% of the highest. An initial-state shift is the depth of r²SCAN's 1s level with no hole, less the mean in the perfect cell. For that, the levels of the half of the atoms that lie furthest from the defect are aligned with the perfect cell's. The O is the hydroxyl's, or at a vacancy the one within 4 Å whose level the vacancy changes most, up or down. It's compared with the O at the same site of the perfect film. A film's spectrum would be the mean over all its O. The initial-state shifts aren't corrected for the charged defect's periodic images or background. In, Ga and Zn count as bonded to O within 2.65, 2.35 and 2.5 Å, and to H within 2.45, 2.2 and 2.25, and H to O within 1.3.", "film's_making": "The film is modelled by 7 cubic, periodic and stoichiometric cells of 156 atoms, with no surface and no hydrogen of their own. A learned potential cooled each from a melt, at 30 K/ps from 1,900 to 700 K, at no pressure. Most compositions were cooled more slowly, but those like this one then tend to crystallise. 1 more of this film's cells was dropped for beginning to crystallise. r²SCAN relaxed the cells to zero pressure, though a cube keeps a shear stress of about 1 GPa, and aged them: it put a vacancy (neutral, and +2) or a proton at each O, or a hydride beside each metal atom, relaxed, undid that and relaxed again, and kept any form that was over 0.04 eV lower with no O–O or metal–metal bond. A wider search can still find lower ones. A sputtered or ALD film isn't made so, and its structure may differ.", "known_errors": "At three sites in r²SCAN with a whole hole, a 3×3×3 mesh in place of the four k-points changed the cross-section by 1% on average, and moved the edge and peaks by at most 0.1 eV, though a faint peak can come or go. No larger cell was tried, and no second code has repeated a spectrum.", "lab_check": "Six measured peaks of crystalline β-Ga₂O₃, In₂O₃ and Mg(OH)₂ were compared with our nearest ones. On the scale that we had fixed beforehand, from the highest peaks of ZnO and MgO, r²SCAN's with a whole hole were 1.0 eV off on average, or 30% of the peaks' spacing, which misses our bar of 15%. That matched different peaks of MgO, so after seeing the spectra we set the scale here on ZnO alone. On it the miss is 0.5 eV (15%) with a whole hole in either functional, which is no fresh test. Half a hole does as well on the oxides, but gives no separate first peak in the hydroxide. The heights weren't checked, and we found no measured spectrum of a film like these or of a defect.", "series": "O K edges: added H atoms in amorphous Ga–Zn oxide (Ga:Zn = 1:2)", "cell": {"name": "cell 5, site 113", "atoms_with_no_defect": "Ga24 Zn48 O84", "side_Å": 12.67, "film's_density_g/cm³": 5.14}, "charge": "+1", "hydrogen_is": "a hydroxyl", "atoms_within_4_Å_of_the_defect_or_described_below,_by_their_numbers_in_this_cell,_xyz_in_Å": "H 156: 0.00 0.00 0.00; O 105: 0.17 -0.80 0.62; O 113: -0.33 1.33 -0.66; Ga 14: 0.92 0.32 1.98; Ga 22: -0.84 0.59 -2.22; Zn 56: -1.78 -1.79 -0.04; O 129: 2.08 1.30 0.96; Zn 31: 1.17 -2.41 -0.02; O 114: -2.23 -0.57 -1.65; O 134: -0.50 1.45 2.40; Zn 44: 1.35 2.42 -0.70; Zn 32: -1.13 2.56 0.65; Zn 64: 3.05 0.12 -0.37; O 154: 0.34 -0.46 -3.14; O 142: -2.37 -1.35 1.76; O 82: -0.56 -3.19 -0.76; O 72: 2.76 -1.75 -0.80; O 98: 2.63 1.45 -1.79; Zn 28: -2.11 0.43 2.88; O 75: 1.49 -0.90 3.25; O 80: 0.37 3.82 0.18", "O": "atom 105", "is": "a hydroxyl's O", "neighbours_(and_how_many_O_each_metal_has)": "Ga at 1.92 Å (4 O), Zn at 2.01 Å (4 O), Zn at 2.28 Å (5 O); H at 1.025 Å", "from_the_defect_Å": 1.02, "in_the_perfect_film": "Ga at 1.80 Å (4 O), Zn at 1.91 Å (4 O), Zn at 1.92 Å (4 O)", "moved_from_there_Å": 0.28, "initial-state_shift_in_r²SCAN_eV": 0.64, "of_which_the_change_from_the_perfect_film_eV": 1.44, "absorption_in_the_perfect_film": {"cross-section_in_Mb_at_every_0.5_eV_from_528_eV": {"r²SCAN, whole hole": "0.00 0.00 0.00 0.00 0.00 0.01 0.04 0.11 0.22 0.35 0.53 0.72 0.77 0.74 0.71 0.66 0.65 0.71 0.81 0.89 0.93 0.90 0.84 0.74 0.67 0.63 0.57 0.54 0.57 0.55 0.49 0.45 0.43 0.42 0.41 0.39 0.38 0.39 0.35 0.31 0.31", "r²SCAN, half a hole": "0.00 0.00 0.00 0.00 0.01 0.04 0.08 0.15 0.22 0.34 0.51 0.64 0.69 0.71 0.68 0.63 0.65 0.71 0.78 0.88 0.99 1.08 1.04 0.95 0.88 0.81 0.75 0.76 0.75 0.68 0.64 0.61 0.56 0.53 0.50 0.49 0.49 0.45 0.40 0.38 0.37", "LAK, whole hole": "0.00 0.00 0.00 0.00 0.00 0.01 0.05 0.12 0.22 0.36 0.56 0.73 0.73 0.71 0.70 0.65 0.64 0.69 0.77 0.87 0.91 0.86 0.80 0.70 0.63 0.60 0.57 0.54 0.56 0.53 0.48 0.45 0.43 0.42 0.41 0.39 0.38 0.37 0.33 0.30 0.30"}, "peaks_in_eV_(and_Mb)": {"r²SCAN, whole hole": "533.9 (0.77), 537.9 (0.93), 542.1 (0.58)", "r²SCAN, half a hole": "534.5 (0.71), 538.6 (1.08)", "LAK, whole hole": "533.7 (0.74), 537.9 (0.91)"}, "edge_eV": {"r²SCAN, whole hole": 532.13, "r²SCAN, half a hole": 532.15, "LAK, whole hole": 532.13}, "mean_energy_eV": {"r²SCAN, whole hole": 539.09, "r²SCAN, half a hole": 539.49, "LAK, whole hole": 539.05}}, "absorption_with_the_defect": {"cross-section_in_Mb_at_every_0.5_eV_from_528_eV": {"r²SCAN, whole hole": "0.00 0.00 0.00 0.00 0.00 0.00 0.00 0.00 0.00 0.02 0.07 0.19 0.33 0.51 0.70 0.78 0.76 0.78 0.85 0.97 1.10 1.24 1.29 1.26 1.20 1.23 1.09 0.85 0.67 0.57 0.49 0.47 0.44 0.35 0.32 0.32 0.32 0.33 0.33 0.33 0.33", "r²SCAN, half a hole": "0.00 0.00 0.00 0.00 0.00 0.00 0.00 0.00 0.02 0.05 0.11 0.19 0.29 0.44 0.58 0.62 0.61 0.61 0.65 0.80 0.99 1.09 1.13 1.11 1.10 1.17 1.27 1.37 1.36 1.20 1.05 0.88 0.61 0.48 0.45 0.43 0.43 0.43 0.44 0.44 0.40", "LAK, whole hole": "0.00 0.00 0.00 0.00 0.00 0.00 0.00 0.00 0.00 0.02 0.07 0.17 0.30 0.49 0.69 0.77 0.75 0.76 0.83 0.94 1.06 1.19 1.29 1.27 1.20 1.20 1.08 0.82 0.65 0.57 0.51 0.47 0.44 0.36 0.32 0.32 0.32 0.33 0.33 0.32 0.32"}, "peaks_in_eV_(and_Mb)": {"r²SCAN, whole hole": "539.0 (1.29)", "r²SCAN, half a hole": "539.1 (1.14), 541.7 (1.38)", "LAK, whole hole": "539.1 (1.30)"}, "edge_eV": {"r²SCAN, whole hole": 533.71, "r²SCAN, half a hole": 533.83, "LAK, whole hole": 533.81}, "mean_energy_eV": {"r²SCAN, whole hole": 539.77, "r²SCAN, half a hole": 540.54, "LAK, whole hole": 539.81}}, "change_from_the_perfect_film_eV": {"edge": {"r²SCAN, whole hole": 1.59, "r²SCAN, half a hole": 1.68, "LAK, whole hole": 1.68}, "mean energy": {"r²SCAN, whole hole": 0.69, "r²SCAN, half a hole": 1.05, "LAK, whole hole": 0.76}}, "run_times": ["r²SCAN ground state, with core levels and field gradients, in VASP, 2 runs (156 to 157 atoms): 554 to 606 s each on 16 vCPUs (AMD EPYC).", "r²SCAN single point with a core hole, and its absorption at that density, in VASP, 2 runs (156 to 157 atoms): 1,447 to 1,652 s each on 16 vCPUs (AMD EPYC, Intel Xeon).", "r²SCAN single point with half a core hole, and its absorption at that density, in VASP, 2 runs (156 to 157 atoms): 1,074 to 1,448 s each on 16 vCPUs (AMD EPYC, Intel Xeon).", "LAK single point with a core hole, and its absorption at that density, in VASP, 2 runs (156 to 157 atoms): 1,338 to 2,254 s each on 16 vCPUs (AMD EPYC, Intel Xeon).", "LAK ground state, with core levels and field gradients, in VASP, 2 runs (156 to 157 atoms): 540 to 573 s each on 16 vCPUs (AMD EPYC)."]}